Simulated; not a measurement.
{"formula": "Ge", "space_group": "P6_3/mmc", "property": "point defect", "of": {"defect": "As on Ge's site"}, "method": {"name": "r²SCAN supercell at one k-point, searched from several starting structures in PBEsol, corrected for its size, and set against HSE06's band edges", "program": "VASP 6.6.1, with our DFT code for the band edges and the permittivity, and pydefect 0.10.1 for the correction", "known_error": "Twenty donors' levels were 0.15 eV from measured ones on average, but the seven deeper than 0.1 eV were 0.4 off and the worst 1.4; formation energies were 0.5 eV off for Schottky and Frenkel pairs, nearly all in halides, and a like calculation of neutral oxygen vacancies was 0.8 eV off; those tests had no host whose gap r²SCAN closes."}, "caution": "Some of these results are doubtful; see the notes after them.", "values": {"host_band_gap_eV": 0.39, "stable_charges": [1, 0], "further_charges_may_be_stable": true, "transition_levels": [{"charges": "+1/0", "above_valence_band_eV": 0.38, "below_conduction_band_eV": 0.01, "kind": "shallow donor"}], "formation_energy_with_fermi_level_at_valence_band_top_eV": {"+1": 0.4, "0": 0.78}, "formation_energy_with_fermi_level_in_mid_gap_eV": 0.6, "growth_for_these_energies": {"favours_the_defect": "most", "chemical_potentials_from_elements_at_0_K_eV": {"As": -0.12, "Ge": 0.0}, "in_equilibrium_with": ["the phases into which the crystal would decompose, in its place", "solid GeAs from the Materials Project"]}}, "measured": ["Measured on Ge (Fd-3m): defect level below the conduction band 14.18 meV (for As, donor, 1s(A1) ground state).", "Measured on Ge (Fd-3m): defect level below the conduction band 0.013 eV (for As, donor, substitutional).", "Measured on Ge (Fd-3m): defect level below the conduction band 0.014 eV (for As, donor, ground state).", "Measured on Ge (diamond, Fd-3m): defect level below the conduction band 0.013 eV (for As, donor)."], "structure": {"cell": {"a": 3.996, "c": 6.603}, "sites": [["Ge", "4f", "1/3", "2/3", 0.063]], "relaxed_in": "r²SCAN", "starting_structure": "a calculated one from the Materials Project"}, "ground_state": {"method": "r²SCAN", "program": "our DFT code", "energy_above_hull_meV_per_atom": 16, "magnetic_order": "none"}, "notes_on_the_results": {"notes": ["Charges from +1 to −1 were calculated, in a supercell of 48 atoms whose images lie 10.4 Å apart. There, at one mean-value k-point, away from Γ, VASP relaxed ten defect structures with PBEsol, and then, with r²SCAN, the best at each charge that the defect held. A relaxation stops, often at its first step in the second functional, once it is predicted to gain under 4 meV more in the first or 8 meV in the second, and that gain is counted. One that runs out of steps may have up to 50 meV left. The size correction (after Kumagai and Oba) uses a static permittivity of 13.9 to 15.6 by axis, from our DFT code's perturbation theory with r²SCAN. That functional gives this crystal a direct gap of only 0.10 eV, so the permittivity is a rough one, from a coarse k-mesh that avoids the points of high symmetry.", "Aligned by the mean electrostatic potential, HSE06's valence-band top lies 0.11 eV below r²SCAN's, and its conduction-band bottom 0.17 eV above r²SCAN's, whose gap is 0.11 eV with the supercell's settings. Unless it is said below, a deep level stays put while those edges move, so its depth changes by that edge's shift.", "The level (+1/0) is shallow: no deeper state of its electron was found by a search that began in PBEsol, and a hydrogen-like model with a calculated band mass of 0.12 free-electron masses binds it by under 0.01 eV.", "At a charge of +1, it has 4 Ge at 2.48 to 2.52 Å, where Ge had 4 Ge at 2.46 Å.", "These energies put the crystal 16 meV per atom above its competing phases of other formulas, which is within the functional's error, so it is taken as level with them, which narrows the chemical potentials' range or fixes them.", "With the Fermi level at the valence-band top, the formation energy is 2.02 eV at a charge of −1. By these runs that charge is never stable, and in a larger cell the defect may not keep it.", "A DX centre isn't ruled out, since the search has missed that deep state of charge −1 in other such donors. With so narrow a gap in r²SCAN the bands are far from parabolic, so the band mass is rough, and so is a shallow level's depth. Only the nearest neighbours are listed, so longer bonds may be left out.", "The remaining notes are on the crystal's structure and ground state.", "Another structure of this formula, a measured one (COD 9011999) in space group Fd-3m, lies 15 meV per atom below the crystal.", "In r²SCAN, a gap as narrow as this crystal's is often half the real one, or less."]}, "run_times": {"this_property": ["Our DFT code, r²SCAN single point, 2 runs (4 atoms): 5 s (144 k-points) and 12 s (2,890 k-points) on 4 vCPUs (AMD EPYC).", "Our DFT code, HSE06 single point with band energies, 3 runs (4 atoms, 196 k-points): from 17 s (bands at 1 k-point) to 19 s (bands at 3 k-points) on 16 vCPUs (AMD EPYC), summing to 55 s.", "Our DFT code, r²SCAN single point with band energies (4 atoms, 320 k-points, bands at 4 k-points): 4 s on 4 vCPUs (AMD EPYC).", "Our DFT code, r²SCAN DFPT permittivity and Born charges with their ground state (4 atoms, 144 k-points): 2.2 min on 4 vCPUs (AMD EPYC).", "Our DFT code, r²SCAN DFPT Γ-point phonons with their ground state (4 atoms, 144 k-points): 3.0 min on 4 vCPUs (AMD EPYC).", "pydefect, finite-size charge corrections, 9 runs: 2 to 3 s each on 4 vCPUs (AMD EPYC), summing to 19 s.", "Its runs, timed or not, include those on the perfect crystal, and any on an element, but not those behind its hull of competing phases."]}}